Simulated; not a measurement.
{"formula": "LaCuOSe", "space_group": "P4/nmm", "property": "the band gap in LAK, TASK, mTASK or HLE17, semilocal stand-ins for a hybrid", "method": {"name": "a meta-GGA made for gaps, starting from the crystal as relaxed in r²SCAN", "program": "VASP 6.6.1", "settings": {"functional": "LAK"}, "run_in": "LAK", "in_general": "Each meta-GGA is self-consistent on the ground state's structure and magnetic order, without spin–orbit coupling. In our tests against measured gaps, mean errors for s–p semiconductors and wide-gap insulators were: TASK +0.1 and −0.5 eV, mTASK +0.4 and +0.5, LAK −0.2 and −2.4, HLE17 −0.3 and −1.7, and r²SCAN −0.6 and −2.5. All were low for oxides with empty d shells, and TASK averaged −0.7 in oxides and fluorides. VASP gives the levels, and our own scripts find the band edges. Any check in GPAW calls Libxc through a wrapper of our own for LAK and HLE17, and makes some of its PAW files afresh."}, "structure": {"origin_choice": 2, "cell": {"a": 4.057, "c": 8.815}, "sites": [["La", "2c", 0.25, 0.25, 0.3596], ["Cu", "2a", 0.75, 0.25, 0], ["O", "2b", 0.75, 0.25, 0.5], ["Se", "2c", 0.25, 0.25, 0.8331]], "relaxed_in": "r²SCAN", "starting_structure": "a measured one from the Crystallography Open Database"}, "values": {"band_gap_in_LAK_in_eV": 1.99, "excess_of_the_least_direct_gap_over_the_band_gap_in_LAK_in_eV": 0}, "notes_on_the_results": {"notes": ["Band gap in LAK, by VASP, on the structure that r²SCAN gave: 1.99 eV, direct, at Γ.", "Band gap in r²SCAN itself, by our DFT code in the ground state: 1.84 eV, direct, at Γ."]}, "run_times": {"this_calculation": ["VASP, LAK ground state and band-edge search (8 atoms, 64 k-points): 8.6 min on 16 vCPUs (AMD EPYC)."]}}